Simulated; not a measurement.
{"formula": "Na2LiAs2", "space_group": "C2/m", "property": "orbital make-up of the electronic states", "method": {"name": "r²SCAN, with Löwdin's projections of the states", "program": "our DFT code", "known_error": "In our tests on 61 crystals, our DFT code and VASP agreed within 0.05 eV on a centre and 1 point on a share nine times in ten, but another choice of orbitals often changes a share by 10 to 60% of itself, and typically moves a centre by 0.1 eV, or by 0.3 for an early metal's d and 0.7 for a metal's p."}, "notes": ["Our DFT code projects the states on free atoms' orbitals, made orthogonal by Löwdin's method, and our own script averages over energy, so counts and shares are approximate.", "A shell's centre is the mean energy of the middle 80% of its filled states, over all its element's atoms, and its marks are the means around their 10% and 90% points. Its count includes its share of the bonds, so a formally empty shell has one too.", "Energies are from the Fermi level, and states are counted down to −17 eV. A shell may have gaps between its marks, so its centre is a mean and needn't be a level. Weight in a distant band can pull a mark far out, and the centre too.", "Densities of states are of both spins, and are converged to about 5%, except beside narrow peaks and in dips. Those at the Fermi level are averaged over about 0.1 eV, so beside a steep edge they take in its tail.", "The rest of the states lies in shells that aren't named, such as most elements' outer s, or in no orbital, as between the atoms. Most metals' empty p shells aren't projected on, so their neighbours' counts and shares take in part of that weight."], "structure": {"cell": {"a": 11.059, "b": 4.359, "c": 10.249, "beta": 119.36}, "sites": [["Na", "4i", 0.01, 0, 0.1826], ["Na", "4i", 0.1896, 0, 0.6012], ["Li", "4i", 0.2749, 0, 0.1257], ["As", "4i", 0.3749, 0, 0.9398], ["As", "4i", 0.4884, 0, 0.61]], "relaxed_in": "r²SCAN", "starting_structure": "a calculated one from the Alexandria database"}, "values": {"filled_shells": {"As 4s": {"electrons_per_atom": 1.7, "centre_eV": -10.3, "lower_mark_eV": -12.0, "upper_mark_eV": -7.6}, "As 4p": {"electrons_per_atom": 4.1, "centre_eV": -2.19, "lower_mark_eV": -4.3, "upper_mark_eV": -0.5}}, "states_at_the_fermi_level_per_eV_per_atom": 0.33, "mean_states_per_eV_per_atom_in_ranges_from_the_fermi_level": {"−1.5 to 0 eV": 0.41, "−0.3 to 0 eV": 0.36, "0 to 0.3 eV": 0.31, "0 to 1.5 eV": 0.13}, "shares_at_the_fermi_level_percent": {"As 4p": 92, "As 4s": 1, "the rest": 8}, "states_at_the_fermi_level_per_eV_per_atom_of_its_element": {"As 4s": 0.005, "As 4p": 0.75}}, "ground_state": {"method": "r²SCAN", "program": "our DFT code", "energy_above_hull_meV_per_atom": 39, "magnetic_order": "none"}, "notes_on_the_results": {"notes": ["Within 1.5 eV of the Fermi level the density of states, per eV and atom and averaged over about 0.1 eV, is highest (0.49) at −0.60 eV. Unaveraged, it is under 0.002, as in a gap or a very light band, from about +0.98 to +1.38 eV."]}, "run_times": {"this_property": ["Our DFT code, r²SCAN single point with density of states (10 atoms, 9×9×9 k-mesh, 17×17×17 k-mesh for the density of states): 2.3 min on 16 vCPUs (Intel Xeon)."]}}